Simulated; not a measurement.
{"formula": "Y3ScMg4", "space_group": "P4/mmm", "property": "Bader charges", "method": {"name": "r²SCAN, with Bader's analysis of the density", "program": "our DFT code", "known_error": "In our tests on over 100 crystals, our DFT code's and VASP's mean charges of an element differed by 0.01 e in the median, and by about 0.3 e at most, in perchlorates, where our DFT code's match a calculation with all the electrons."}, "notes": ["Sites are numbered by element in the order of the structure's list, and are given only where an element's atoms differ by 0.05 e or more.", "A Bader charge is not an oxidation state: in a salt it's usually smaller, and in an alloy it also counts how the atoms share the space.", "Our own script averages the atoms' charges, and gives any maximum of the density on a bond between two like atoms of a non-metal or metalloid to those atoms.", "Electrons between the atoms, as in an electride, count as an atom's unless the density has a maximum there."], "caution": "The crystal's structure or ground state is in some doubt; see the notes after the results.", "structure": {"cell": {"a": 3.736, "c": 15.262}, "sites": [["Y", "1a", 0, 0, 0], ["Y", "2g", 0, 0, 0.2577], ["Sc", "1b", 0, 0, 0.5], ["Mg", "2h", 0.5, 0.5, 0.1288], ["Mg", "2h", 0.5, 0.5, 0.3882]], "relaxed_in": "r²SCAN", "starting_structure": "a calculated one from the Alexandria database"}, "values": {"mean_charges_e": {"Y": 1.0, "Sc": 0.88, "Mg": -0.97}, "charges_of_unlike_sites_e": {"Mg1": -1.0, "Mg2": -0.93}, "mean_basin_volumes_Å3": {"Y": 23.7, "Sc": 19.4, "Mg": 30.7}}, "ground_state": {"method": "r²SCAN", "program": "our DFT code", "energy_above_hull_meV_per_atom": 7, "magnetic_order": "ferromagnetic", "kind_of_order_is_decided_in_this_method": false}, "notes_on_the_results": {"notes": ["The remaining notes are on the crystal's structure and ground state.", "The magnetic order is undecided, since the lowest states are too close to rank with confidence. DFT often gives a metal weak moments that the real one lacks, so this one's may not be real."]}, "run_times": {"this_property": ["Our DFT code, r²SCAN single point with Bader charges (8 atoms, 400 k-points, spin-polarised): 7.5 min on 4 vCPUs (AMD EPYC)."]}}